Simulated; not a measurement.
{"formula": "NaLa(SO4)2", "space_group": "P-1", "property": "vacancy", "of": {"defect": "O vacancy", "site": ["O", "2i", 0.2291, 0.9786, 0.8718], "charge": 0}, "method": {"name": "r²SCAN supercell, relaxed in a fixed cell", "program": "dft", "known_error": "In 25 pure metals the vacancy's energy was 0.3 eV from the measured one on average and up to 1.1 eV off, and O's in twelve oxides 0.8 eV and up to 1.9; no alloy or metallic compound was checked, and of magnetic compounds only two oxides, whose O vacancies were 0.3 and 0.9 eV too high."}, "notes": ["It is in a supercell of 96 atoms that repeats every 10.8 Å.", "In the compound the chemical potential of O is at most its element's, and wherever it is lower, the vacancy costs less by as much.", "Only the neutral defect was calculated, though in a crystal with a gap a charged one may cost less.", "An element's sites are numbered in the order in which the structure lists them.", "The remaining notes are on the crystal's structure and ground state.", "The gap in r²SCAN is typically 20 to 30% too narrow, by our tests."], "caution": "The crystal's structure or ground state is in some doubt; see the notes after the results.", "values": {"formation_energy_with_its_atom_put_in_its_element_eV": 2.87, "the_same_with_no_atom_moved_eV": 3.37, "element_as": "O₂ molecules", "change_of_net_moment_muB": 0.0}, "structure": {"cell": {"a": 6.449, "b": 6.757, "c": 7.083, "alpha": 87.47, "beta": 88.37, "gamma": 77.68}, "sites": [["Na", "2i", 0.0812, 0.211, 0.1514], ["La", "2i", 0.3787, 0.2719, 0.6769], ["S", "2i", 0.1219, 0.7018, 0.3382], ["S", "2i", 0.3953, 0.8003, 0.8241], ["O", "2i", 0.013, 0.6224, 0.186], ["O", "2i", 0.0389, 0.2374, 0.5106], ["O", "2i", 0.2208, 0.8699, 0.2703], ["O", "2i", 0.2291, 0.9786, 0.8718], ["O", "2i", 0.3037, 0.542, 0.4087], ["O", "2i", 0.2965, 0.6273, 0.7967], ["O", "2i", 0.4398, 0.2515, 0.0313], ["O", "2i", 0.5019, 0.1365, 0.3548]], "relaxed_in": "r²SCAN", "starting_structure": "a calculated one from the Materials Project"}, "ground_state": {"method": "r²SCAN", "program": "dft", "energy_above_hull_meV_per_atom": 0, "magnetic_order": "none"}, "notes_on_the_results": {"notes": ["Of the sites that DFT relaxed, the cheapest is O4.", "Relaxing moves the nearest atom, S, by 0.13 Å inwards.", "The crystal's gap in r²SCAN is 5.14 eV, and the vacancy leaves 2.0 electrons in it, about 1.0 eV above the valence band. Further filled levels lie up to about 0.1 eV above the valence band.", "A learned potential (PET-OMat) gave DFT its first guesses, and found no other low minimum by pushing the atoms around this vacancy. Also relaxed: O6, 0.12 eV higher (its largest move is O's 0.20 Å and its highest filled level lies about 0.9 eV above the valence band); O3, 0.12 eV higher (its largest move is Na's 0.17 Å and its highest filled level lies about 0.9 eV above the valence band); O7, 0.21 eV higher (its largest move is O's 0.29 Å and its highest filled level lies about 0.9 eV above the valence band); O2, 0.22 eV higher; O1, 0.29 eV higher; O5, 0.30 eV higher; O8, 0.37 eV higher.", "The remaining notes are on the crystal's structure and ground state.", "Learned potentials relaxed some other structures of this formula and put them higher, and DFT didn't calculate them, so one may still be lower."]}, "run_times": {"this_property": ["The learned potential PET-OMat, relaxations of a supercell with a vacancy (95 atoms, 8 defect positions): 4.1 min on 16 vCPUs (AMD EPYC).", "r²SCAN relaxation in a fixed cell, 11 runs (8 k-points): from 35 s (95 atoms, 6 steps) to 63 s (95 atoms, 9 steps) on 16 vCPUs (AMD EPYC), summing to 8.8 min.", "r²SCAN single point, 32 runs: from 7 s (24 atoms, 72 k-points) to 53 s (95 atoms, 8 k-points, spin-polarised) on 16 vCPUs (AMD EPYC), summing to 20 min.", "r²SCAN single point (24 atoms, 32 k-points): 13 s on 4 vCPUs (AMD EPYC).", "Together these used 8.8 vCPU-hours.", "Its runs, timed or not, include those on the perfect crystal, but not any shared ones behind its element's energy."]}}